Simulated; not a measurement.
{"reaction": "MgCl(NCO) → MgCl + NCO", "what": "Loss of NCO from chloro(isocyanato)magnesium as a radical, in the gas", "ligands": {"NCO": "isocyanato"}, "about": "Each species is calculated as one uncharged molecule in vacuum, in its lowest form found, whatever its form in a real solid, liquid or vapour. Molecules are chosen to fill series, and some have never been made.", "series": ["Loss of NCO from MCl(NCO) as a radical, in the gas", "Loss of X from MgClX as a radical, in the gas", "Loss of NCO from Mg(NCO)Z as a radical, in the gas"], "method": {"program": "The DFT code, in Gaussian basis sets, with all electrons and scalar relativity (X2C).", "structures": "Shapes, conformers and spins were searched with the learned potential OrbMol-v2. The lowest few of each spin were then relaxed in PBE0-D3(BJ), which also gave the harmonic vibrations. That used x2c-TZVPPall on C and H, and the energies' basis on other atoms.", "energies": "Single points on those structures, each with a search for lower electronic states, in x2c-TZVPPall (quadruple zeta from K on) with added diffuse functions, and with no counterpoise correction. Open shells are unrestricted, and so is a singlet where that lowers it. Each species has the spin that is lowest in ωB97M-V, which is the main method. ωB97M(2) is a double hybrid.", "CCSD(T)": "On restricted Hartree–Fock orbitals, in x2c-TZVPPall, plus MP2's change on going to x2c-QZVPPall with added diffuse functions. Hf to Hg instead have cc-pwCVTZ-PP and cc-pwCVQZ-PP, with core potentials. The valence is correlated, with any shells just under it, and the rest is frozen. It isn't extrapolated to a complete basis.", "thermal_terms": "An ideal gas at 1 bar, of rigid rotors with PBE0-D3(BJ)'s unscaled harmonic vibrations. The entropy of modes under about 100 cm⁻¹ is damped by Grimme's formula. Only one conformer counts, so entropies and free energies of floppy molecules are rough. All the methods share these terms, and the spin–orbit shift.", "charges_and_bond_orders": "Intrinsic charges and spin populations come from the DFT code's own form of intrinsic atomic orbitals, and bond orders are Wiberg–Mayer indices in similar orbitals.", "spin_orbit_coupling": "Only degenerate radicals' first-order lowering is counted, from their PBE0 orbitals, or for a free atom from the DFT code's built-in PBE atom."}, "check_against_measurements": "This reaction counts as unchecked, as the check had too few cases like it. On 36 measured main-group bond enthalpies (nearly all to H, halogens or alkyls, and none of them to Ga or In), ωB97M-V is off by a mean of 10 kJ/mol (3.1%), and passes the marks that were set beforehand.", "check_of_the_search": "Of 139 random reactions that were searched again, with 2.5 times the effort and other random starts, 0 of 263 species and 2 of 32 saddles came out over 4 kJ/mol lower. The largest fall in a barrier was 41 kJ/mol (13%). The reaction enthalpies moved by a mean of 0.1 kJ/mol (0.04%). That leaves out 1 whose repeat hadn't ended.", "products_less_reactants": {"enthalpy_at_298_K_kJ_per_mol": {"ωB97M-V": 460.4, "PBE0-D3(BJ)": 442.4, "r²SCAN-D4": 440.6, "ωB97M(2)": 448.5, "CCSD(T)": 458.2}, "agreement": "The 5 values agree on its sign. They span 20 kJ/mol, or 4% of ωB97M-V's.", "its_parts_kJ_per_mol": {"ωB97M-V electronic energy": 469.5, "spin–orbit shift": -0.5, "PBE0-D3(BJ) zero-point energy": -9.4, "heating to 298 K": 0.9}, "PBE0-D3(BJ)_entropy_at_298_K_J_per_mol_K": 154, "ωB97M-V_Gibbs_energy_at_1_bar_kJ_per_mol": {"298 K": 415, "500 K": 382, "700 K": 349}, "D3(BJ)_dispersion's_part_of_PBE0's_value_kJ_per_mol": 2.9}, "the_broken_bond_in_PBE0-D3(BJ)": {"ligand": "NCO", "distances_Å": {"Mg–N": 1.861}, "bond_order": 0.29, "relaxed_force_constant_N_per_m": 290, "ligand's_intrinsic_charge_e": -0.85, "ligand's_Bader_charge_e": -0.88, "electronic_energy_to_part_the_unrelaxed_fragments_kJ_per_mol": 453, "their_relaxation_afterwards_kJ_per_mol": {"the rest": -1, "the ligand": -3}}, "ceilings_on_the_rate": {"method": "A rough ceiling, as no path was searched: the equilibrium constant, times the rate at which the two products would rejoin if every collision of hard spheres 5 Å across did so, and at most kT/h. A barrier to rejoining, a change of spin or the need to line up makes the real rate lower, perhaps by powers of ten. It's the forward rate alone, in the high-pressure limit, so a small molecule at a reactor's pressure can be far slower, and a surface far faster. The rates aren't checked against measurements, and an error of 10 kJ/mol changes one 8-fold at 300 °C. The methods share their entropies, whose error can be tenfold too, and isn't in the spread.", "200 °C": {"log10_of_the_rate_per_s": {"ωB97M-V": -32.7, "PBE0-D3(BJ)": -30.7, "r²SCAN-D4": -30.5, "ωB97M(2)": -31.4, "CCSD(T)": -32.5}, "spread_across_methods_in_powers_of_ten": 2.2, "in_ωB97M-V": {"set_by": "the products' parting", "ΔH_kJ_per_mol": 459, "log10_of_the_prefactor_of_exp(−ΔH/RT)_per_s": 18.0}}, "300 °C": {"log10_of_the_rate_per_s": {"ωB97M-V": -23.8, "PBE0-D3(BJ)": -22.2, "r²SCAN-D4": -22.0, "ωB97M(2)": -22.8, "CCSD(T)": -23.6}, "spread_across_methods_in_powers_of_ten": 1.8, "in_ωB97M-V": {"set_by": "the products' parting", "ΔH_kJ_per_mol": 458, "log10_of_the_prefactor_of_exp(−ΔH/RT)_per_s": 17.9}}, "400 °C": {"log10_of_the_rate_per_s": {"ωB97M-V": -17.6, "PBE0-D3(BJ)": -16.2, "r²SCAN-D4": -16.1, "ωB97M(2)": -16.7, "CCSD(T)": -17.4}, "spread_across_methods_in_powers_of_ten": 1.5, "in_ωB97M-V": {"set_by": "the products' parting", "ΔH_kJ_per_mol": 457, "log10_of_the_prefactor_of_exp(−ΔH/RT)_per_s": 17.9}}}, "species": [{"species": "MgCl(NCO)", "name": "chloro(isocyanato)magnesium", "formula": "CClMgNO", "spin": "singlet", "starts_relaxed": {"by the learned potential": 24, "by DFT, until clearly higher": 3}, "in_PBE0-D3(BJ)": {"bonds_to_the_centre": [{"ligand": "Cl", "count": 1, "distances_Å": {"Mg–Cl": 2.167}, "bond_order": 0.39, "relaxed_force_constant_N_per_m": 212, "ligand's_intrinsic_charge_e": -0.8}, {"ligand": "NCO", "count": 1, "distances_Å": {"Mg–N": 1.861}, "bond_order": 0.29, "relaxed_force_constant_N_per_m": 290, "ligand's_intrinsic_charge_e": -0.85}], "angles_degrees": {"Cl–Mg–N": [180]}, "centre's_charge_e": {"intrinsic": 1.65, "Bader": 1.73}, "dipole_moment_D": 1.35, "highest_filled_level_eV": -8.33, "orbital_gap_eV": 6.59, "zero_point_energy_kJ_per_mol": 38.9, "entropy_at_298_K_J_per_mol_K": 312, "strongest_harmonic_infrared_bands_[cm⁻¹,km/mol]": [[139, 125], [647, 206], [659, 38], [1463, 16], [2364, 1475]], "atoms_Å": "Mg 0.000 0.000 0.000; Cl 2.059 -0.132 -0.664; O -4.016 0.256 1.295; C -2.904 0.185 0.937; N -1.768 0.113 0.570"}}, {"species": "MgCl", "name": "magnesium monochloride", "formula": "ClMg", "spin": "doublet", "⟨S²⟩_in_ωB97M-V": 0.751, "starts_relaxed": {"by the learned potential": 8, "by DFT, until clearly higher": 1}, "in_PBE0-D3(BJ)": {"bonds_to_the_centre": [{"ligand": "Cl", "count": 1, "distances_Å": {"Mg–Cl": 2.211}, "bond_order": 0.33, "relaxed_force_constant_N_per_m": 173, "ligand's_intrinsic_charge_e": -0.87}], "centre's_charge_e": {"intrinsic": 0.87, "Bader": 0.87}, "centre's_intrinsic_spin_population": 0.88, "dipole_moment_D": 3.41, "highest_filled_level_eV": -5.79, "orbital_gap_eV": 2.95, "zero_point_energy_kJ_per_mol": 2.7, "entropy_at_298_K_J_per_mol_K": 234, "strongest_harmonic_infrared_bands_[cm⁻¹,km/mol]": [[452, 73]], "atoms_Å": "Mg 0.000 0.000 0.000; Cl 0.024 0.766 2.074"}}, {"species": "NCO", "name": "the neutral radical of the isocyanato ligand", "formula": "CNO", "smiles": "[N]=C=O", "spin": "doublet", "⟨S²⟩_in_ωB97M-V": 0.764}], "run_times": ["search over shapes, conformers and spins, with the learned potential OrbMol-v2, 3 runs (2 to 5 atoms): 10 to 22 s each on 4 vCPUs (AMD EPYC).", "PBE0-D3(BJ) relaxations and vibrations, in the DFT code, 3 runs (2 to 5 atoms): 16 to 165 s each on 4 vCPUs (AMD EPYC, Intel Xeon).", "single points in four functionals, with PBE0's charges and bond orders, in the DFT code, 3 runs (2 to 5 atoms): 14 to 37 s each on 4 vCPUs (AMD EPYC).", "CCSD(T) in a triple-zeta basis, and MP2 in a quadruple-zeta one, in the DFT code (5 atoms): 29 s on 8 vCPUs (Intel Xeon).", "CCSD(T) in a triple-zeta basis, and MP2 in a quadruple-zeta one, in the DFT code, 2 runs (2 to 3 atoms): 9 to 20 s each on 4 vCPUs (AMD EPYC).", "PBE0-D3(BJ) single points of the two unrelaxed fragments, in the DFT code (2 atoms): 6 s on 4 vCPUs (AMD EPYC)."]}